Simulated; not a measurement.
{"formula": "Ag6BiF12", "space_group": "P-1", "property": "surface energy and band edges", "of": {"face": "(0 1 -1)", "termination": "AgF2, with AgF at 0.15 Å beneath it as cut"}, "method": {"name": "r²SCAN on a slab", "program": "dft"}, "notes": ["Those differ slightly, which adds to the error of any difference between the runs, and can by itself fail a check.", "The cut breaks 13.6 Ag–F (2.17 to 2.54 Å) bonds per nm², besides 4.5 Ag–F (2.66 to 2.68 Å) contacts, for the two new faces together.", "The slab is bare and stoichiometric. A learned potential (PET-OMat) chose its cut and starting positions, from which r²SCAN relaxed it.", "The values leave out spin–orbit coupling.", "The remaining notes are on the crystal's structure and ground state.", "r²SCAN can choose the wrong magnetic order, or give one to a crystal that really has none."], "caution": "Some of these results are doubtful; see the notes after them.", "structure": {"cell": {"a": 6.767, "b": 8.633, "c": 10.451, "alpha": 92.17, "beta": 90.08, "gamma": 106.97}, "sites": [["Ag", "2i", 0.0819, 0.4703, 0.3295], ["Ag", "2i", 0.0925, 0.9916, 0.838], ["Ag", "2i", 0.1887, 0.4027, 0.9823], ["Ag", "2i", 0.1938, 0.8712, 0.4791], ["Ag", "2i", 0.3554, 0.298, 0.6029], ["Ag", "2i", 0.3765, 0.7844, 0.1097], ["Bi", "2i", 0.4542, 0.2133, 0.2365], ["F", "2i", 0.0744, 0.3488, 0.5089], ["F", "2i", 0.0784, 0.5604, 0.143], ["F", "2i", 0.1107, 0.026, 0.612], ["F", "2i", 0.1237, 0.2449, 0.1677], ["F", "2i", 0.1857, 0.944, 0.1808], ["F", "2i", 0.2279, 0.7083, 0.6886], ["F", "2i", 0.2842, 0.2343, 0.8362], ["F", "2i", 0.3143, 0.7211, 0.3578], ["F", "2i", 0.3676, 0.935, 0.892], ["F", "2i", 0.4171, 0.0985, 0.4324], ["F", "2i", 0.44, 0.4305, 0.3469], ["F", "2i", 0.4648, 0.6327, 0.9321]], "relaxed_in": "r²SCAN", "starting_structure": "a calculated one from the Alexandria database", "slab": {"atoms": 152, "thickness_A": 13.2, "surface_cell": {"a": 13.53, "b": 13.73, "gamma": 108.0}}}, "values": {"surface_energy_J_per_m2": null, "ionisation_energy_eV": null, "electron_affinity_eV": null}, "ground_state": {"method": "r²SCAN", "program": "dft", "energy_above_hull_meV_per_atom": 30, "magnetic_order": "antiferromagnetic", "kind_of_order_is_decided_in_this_method": false}, "notes_on_the_results": {"notes": ["More than 3.5 Å below the face, neighbouring atoms move 0.9 Å against each other as the slab relaxes, so it may no longer be a piece of this crystal. So its figures are unreliable, and none is given as a value.", "The remaining notes are on the crystal's structure and ground state.", "The crystal's relaxation began in space group R-3 with 19 atoms in the primitive cell, and didn't keep that symmetry.", "Against the structure on which the magnetic orders were first compared, the lowest one's relaxation strains the crystal by up to 2.0% and shifts atoms by up to 1.49 Å.", "The ground state's band edges weren't searched for again with spin–orbit coupling, so its gap with that may be too wide.", "Without a U, the gap in r²SCAN of a compound with moments on an open d shell can be several times too narrow."], "on_the_method": {"known_error": "None applies, since it gives no value."}}, "run_times": {"this_property": ["The learned potential PET-OMat, first guess at the structure, which DFT may not use (76 atoms): 19 s on 4 vCPUs (AMD EPYC).", "The learned potential PET-OMat, screening and relaxations of candidate slabs, 6 runs: from 8 s (at most 96 atoms) to 11 min (at most 178 atoms, 7 faces) on 16 vCPUs, summing to 28 min.", "r²SCAN relaxation in a fixed cell, 9 runs (spin-polarised, cell with vacuum): from 2.5 min (76 atoms, 6 k-points, 18 steps) to 17 min (152 atoms, 15 k-points, 8 steps) on 16 vCPUs, summing to 75 min.", "r²SCAN relaxation in a fixed cell (228 atoms, 4 k-points, spin-polarised, cell with vacuum, 8 steps): 11 min on 32 vCPUs (Intel Xeon).", "r²SCAN single point, 15 runs (spin-polarised): from 61 s (76 atoms, 6 k-points, cell with vacuum) to 20 min (152 atoms, 28 k-points, cell with vacuum) on 16 vCPUs, summing to 1.7 h.", "r²SCAN single point with band energies, 6 runs (spin-polarised): from 25 s (76 atoms, 4 k-points, bands at 1 k-point) to 31 min (228 atoms, 9 k-points, bands at 14 k-points, cell with vacuum) on 16 vCPUs (Intel Xeon), summing to 1.7 h.", "HSE06 single point with band energies (76 atoms, 4 k-points, bands at 3 k-points, spin-polarised): 3.0 min on 32 vCPUs (AMD EPYC).", "PBEsol+U single point, 2 runs (76 atoms, 4 k-points, spin-polarised): 19 to 21 s each on 16 vCPUs (AMD EPYC).", "PBEsol+U search for the lowest filling of the orbitals (76 atoms, 4 k-points, spin-polarised, light settings): 63 s on 16 vCPUs (AMD EPYC).", "HSE06 single point with band energies (76 atoms, 4 k-points, bands at 3 k-points, spin-polarised): 61 min on 32 vCPUs (AMD EPYC).", "HSE06 single point, 2 runs (76 atoms, spin-polarised, cell with vacuum): 15 min (6 k-points) and 18 min (4 k-points) on 16 vCPUs.", "r²SCAN relaxation in a fixed cell (152 atoms, 4 k-points, spin-polarised, cell with vacuum, 18 steps): 4.7 h on 32 vCPUs (Intel Xeon).", "Together these used 282 vCPU-hours.", "These runs were for 5 cuts of its faces together."]}}